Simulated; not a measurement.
{"formula": "YCoGa3", "space_group": "Pm-3m", "property": "magnetic moments under pressure", "method": {"name": "r²SCAN, from cells of slightly less and more volume with the shape and atoms relaxed, at 0 K", "program": "dft", "known_error": "In our tests of r²SCAN on three strongly magnetic metals, the net moment's fall with pressure was within 12% of the measured one in two of them, but three times too small in YFe₂, and in 29 crystals whose d ln m/d ln V was 1 or more, another meta-GGA found no magnetic order in half, and typically differed by a factor of two in the rest."}, "notes": ["The remaining notes are on the crystal's structure and ground state.", "r²SCAN puts the magnetic metals Cr, Fe and Co too low in energy beside many of their compounds, so one that has been made can seem unstable, most of all where that element is among its competing phases.", "A non-collinear magnetic order, of which none was calculated, may be lower.", "r²SCAN can give a metal moments that are too large, or that the real one lacks, and can choose the wrong order."], "caution": "The crystal's structure or ground state is in some doubt; see the notes after the results.", "structure": {"cell": {"a": 6.296}, "sites": [["Y", "3c", 0, 0.5, 0.5], ["Co", "3d", 0.5, 0, 0], ["Ga", "1b", 0.5, 0.5, 0.5], ["Ga", "8g", 0.2076, 0.2076, 0.2076]], "relaxed_in": "r²SCAN", "starting_structure": "a calculated one, made by putting other elements into a structure from the Materials Project or the Crystallography Open Database and relaxing it with the learned potential PET-OMat"}, "values": {"log_moment_slope_with_log_volume": 3.15, "hydrostatic_bulk_modulus_GPa": 96.0}, "ground_state": {"method": "r²SCAN", "program": "dft", "energy_above_hull_meV_per_atom": 70, "magnetic_order": "ferrimagnetic"}, "notes_on_the_results": {"notes": ["With 2% less and more volume (steps of 0.02 in ln V), and the shape and atoms relaxed, in the same magnetic order, the pressure changes by +2.01 and −1.83 GPa, which is a bulk modulus of 96.0 GPa.", "The integral of the spin density's size, which is 0.30 μB per atom, changes by −6.41% when squeezed and by +6.18% when stretched, so d ln m/d ln V is 3.15. The net moment changes by −0.021 and +0.024 μB per formula unit.", "The remaining notes are on the crystal's structure and ground state.", "Another structure of this formula, one from Alexandria in space group Pnma, lies 35 meV per atom below the crystal.", "In its magnetic order, a distortion strains the crystal by up to 0.4%, which is averaged out in the structure that is given."]}, "run_times": {"this_property": ["r²SCAN relaxation in a fixed cell, 5 runs (15 atoms, 360 k-points, spin-polarised): from 26 s to 49 s (both of those: 2 steps) on 16 vCPUs (Intel Xeon), summing to 3.2 min."]}}